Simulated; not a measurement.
{"formula": "RbAg3Ca4F12", "space_group": "Im-3", "property": "orbital make-up of the electronic states", "method": {"name": "r²SCAN, with Löwdin's projections of the states", "program": "our DFT code", "known_error": "In our tests on 61 crystals, our DFT code and VASP agreed within 0.05 eV on a centre and 1 point on a share nine times in ten, but another choice of orbitals often changes a share by 10 to 60% of itself, and typically moves a centre by 0.1 eV, or by 0.3 for an early metal's d and 0.7 for a metal's p."}, "notes": ["Our DFT code projects the states on free atoms' orbitals, made orthogonal by Löwdin's method, and our own script averages over energy, so counts and shares are approximate.", "A shell's centre is the mean energy of the middle 80% of its filled states, over all its element's atoms, and its marks are the means around their 10% and 90% points. Its count includes its share of the bonds, so a formally empty shell has one too.", "What a shell has below the lowest energy that is counted, as in the 2s bands of N, O and F, is left out, so its count can be short.", "Energies are from the valence-band top, and states are counted down to −12 eV, or −17 for Rb 4p. A shell may have gaps between its marks, so its centre is a mean and needn't be a level. Weight in a distant band can pull a mark far out, and the centre too.", "The shares of the highest filled and the lowest empty state are means over any states that are degenerate with them. Those within 0.3 eV can differ, since a flatter band nearby can outweigh that state.", "The empty d shell of Ca is projected on for the shares, and not for the counts.", "The d shell of Ca is wide enough to take in part of the neighbours' states, so its weight in the filled states can be too high.", "These states are calculated without spin–orbit coupling, which would split Rb 4p.", "The remaining notes are on the crystal's structure and ground state.", "r²SCAN puts Cu's and Ag's filled d levels too high, so such a compound's gap is typically 1 to 2 eV too narrow, and can close."], "caution": "Some of these results are doubtful; see the notes after them.", "structure": {"cell": {"a": 8.58}, "sites": [["Rb", "2a", 0, 0, 0], ["Ag", "6b", 0, 0.5, 0.5], ["Ca", "8c", 0.25, 0.25, 0.25], ["F", "24g", 0, 0.1873, 0.2962]], "relaxed_in": "r²SCAN", "starting_structure": "a calculated one from the Alexandria database"}, "values": {"filled_shells": {"Rb 4p": {"electrons_per_atom": 6.0, "centre_eV": -9.15, "lower_mark_eV": -9.2, "upper_mark_eV": -9.1}, "Ag 4d": {"electrons_per_atom": 9.9, "centre_eV": -1.11, "lower_mark_eV": -2.8, "upper_mark_eV": -0.2}, "F 2p": {"electrons_per_atom": 5.8, "centre_eV": -3.49, "lower_mark_eV": -4.2, "upper_mark_eV": -2.6}}, "shares_within_0.3_eV_of_the_valence_band_top_percent": {"Ag 4d": 75, "F 2p": 23, "Ca 3d": 1, "the rest": 1}, "shares_within_0.3_eV_of_the_conduction_band_bottom_percent": {"F 2p": 7, "Ag 4d": 2, "Ca 3d": 1, "the rest": 90}, "shares_of_the_highest_filled_state_percent": {"Ag 4d": 75, "F 2p": 24, "the rest": 1}, "shares_of_the_lowest_empty_state_percent": {"F 2p": 5, "Ag 4d": 3, "Ca 3d": 1, "the rest": 92}}, "ground_state": {"method": "r²SCAN", "program": "our DFT code", "energy_above_hull_meV_per_atom": 56, "magnetic_order": "none"}, "notes_on_the_results": {"notes": ["The highest energy at which Rb 4p holds most of the states is −9.13 eV, and the next band begins 4.45 eV above that.", "The rest of the states lies in shells that aren't named, such as most elements' outer s, or in no orbital, as between the atoms. At the conduction-band bottom it is so large that the named shells are a poor description. Most metals' empty p shells aren't projected on, so their neighbours' counts and shares take in part of that weight."]}, "run_times": {"this_property": ["Our DFT code, r²SCAN single point with density of states, 2 runs (20 atoms, 4×4×4 k-mesh, 9×9×9 k-mesh for the density of states): 7 to 20 s each on 16 vCPUs.", "Of these, the runs added for the analysis of the shells (methods run: r²SCAN) used 5.3 vCPU-minutes.", "Of these, the runs added for the analysis of the band edges (methods run: r²SCAN) used 1.9 vCPU-minutes.", "A calculation may also rest on runs that weren't added for it."]}}